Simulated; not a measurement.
{"molecule": "Nb(OH)4", "what": "The cross section and rate for the ionisation of tetrahydroxoniobium by electrons, with its polarisability, in the gas", "formula": "H4NbO4", "ligands": {"OH": "hydroxo"}, "about": "Each species is calculated as one molecule in vacuum, in its lowest form found. Molecules are chosen to fill series, and some have never been made.", "series": ["The ions of M(OH)4, in the gas", "The ions of NbX4, in the gas", "The ions of Nb(OH)ₙ, in the gas"], "method": {"structure": "The lowest form found of the neutral, a doublet, from starts that the learned potential OrbMol-v2 proposed. It was relaxed in ωB97X-D3(BJ), in PySCF.", "cross_section": "The binary-encounter-Bethe (BEB) model of Kim and Rudd (Phys. Rev. A 50, 3954), a formula with no fitted constant, on the binding and kinetic energies of Hartree–Fock orbitals from PySCF 2.15.1. Those are in def2-TZVP. The level with the largest share (98%) of the orbital that ωB97X-D3(BJ)'s ion lacks is moved to ωB97M-V's vertical ionisation energy, as is any that lies above that, and the others keep Hartree–Fock's energies, which are often too deep. The rates depend strongly on those levels, so they're rougher than the peak. It's the total over all the ions that a collision gives, but leaves out excitation followed by autoionisation. Orbitals of like energies are listed together. Atoms beyond Ne have that basis uncontracted, and SBKJC core potentials, after Huo and Kim (Chem. Phys. Lett. 319, 576). Ionisation from those cores is left out.", "on_G₀W₀'s_levels": "The same sum, on ωB97X-D3(BJ)'s orbitals in that basis, with their binding energies from PySCF's G₀W₀ (density-fitted, by analytic continuation), and with no level moved. Each estimates a band of the photoelectron spectrum, without spin–orbit coupling, though beyond about 20 eV a real band often breaks up into satellites. Levels that DFT puts deeper than 40 eV only keep DFT's energies, and are marked so. A level's make-up is Löwdin's, in the free atoms' orbitals. Each spin has levels of its own, which only roughly stand for the ion's multiplets.", "dipole_and_polarisability": "ωB97M-V without its VV10 term, in PySCF, with all electrons in x2c-TZVPPall and diffuse functions. The polarisability is the electronic part alone, from the dipole in small static fields."}, "checks_against_measurements": ["On 1 measured peak cross section of a transition metal's compound, BEB on Hartree–Fock's levels is off by 0.30 Å² (2.0%), but that is too few to judge. BEB on G₀W₀'s levels is off by 9.7%.", "The rates, and the cross sections away from the peak, aren't checked.", "On 23 measured first photoelectron bands of transition metals' compounds (mostly closed shells), G₀W₀ is off by a mean of 0.25 eV (2.6%) and at most 0.7 eV, which passes the limit of 5% that was set beforehand. Their deeper levels aren't checked.", "On 16 measured polarisabilities (of hydrides, halides, three metallocenes and OsO4), ωB97M-V is off by a mean of 0.31 Å³ (3.6%), which passes the limit of 6% that was set beforehand, as do its trends. It had no case like this one, so this counts as unchecked."], "vertical_ionisation_energy_eV": {"ωB97M-V": 7.03, "PBE0-D3(BJ)": 6.95, "r²SCAN-D4": 6.69, "B2GP-PLYP-D3(BJ)": 6.8, "CCSD(T)": 6.89}, "Hartree–Fock_orbitals_[binding_eV,kinetic_eV,electrons]": [[9.2, 58.1, 1, "moved to the ionisation energy"], [13.1, 60.2, 4], [13.5, 60.2, 3], [13.8, 58.9, 2], [14.4, 55.0, 3], [14.7, 56.3, 2], [15.0, 52.0, 2], [17.6, 56.2, 4], [18.8, 51.5, 4], [34.9, 74.7, 6], [35.4, 73.3, 2], [46.0, 46.0, 1], [47.3, 45.4, 2], [48.5, 45.3, 3], [76.9, 31.0, 2], [559.0, 794.4, 8]], "BEB_cross_section_Å²": {"8 eV": 0.0963, "10 eV": 0.298, "12 eV": 0.472, "15 eV": 1.07, "20 eV": 3.14, "30 eV": 6.58, "50 eV": 9.8, "70 eV": 11.0, "100 eV": 11.3, "200 eV": 9.69, "500 eV": 6.07, "1000 eV": 3.77}, "its_peak": {"eV": 94, "Å²": 11.3}, "BEB_rate_coefficient_for_Maxwellian_electrons_m³_per_s": {"kT = 2 eV": {"value": 3.5e-16, "with_the_methods'_highest_and_lowest_ionisation_energies": [3.5e-16, 4.3e-16]}, "kT = 3 eV": {"value": 2.1e-15, "with_the_methods'_highest_and_lowest_ionisation_energies": [2.1e-15, 2.3e-15]}, "kT = 5 eV": {"value": 1.2e-14, "with_the_methods'_highest_and_lowest_ionisation_energies": [1.2e-14, 1.3e-14]}, "kT = 10 eV": {"value": 6.6e-14, "with_the_methods'_highest_and_lowest_ionisation_energies": [6.6e-14, 6.8e-14]}}, "on_G₀W₀'s_levels": {"G₀W₀_levels_[binding_eV,kinetic_eV,electrons,make-up]": [[6.9, 55.3, 1, "68% Nb 4d"], [11.4, 62.1, 4, "98% O 2p"], [11.7, 61.6, 3, "96% O 2p"], [12.0, 59.8, 2, "92% O 2p"], [12.3, 55.9, 1, "84% O 2p"], [12.7, 55.8, 3, "81% O 2p"], [13.1, 53.3, 3, "76% O 2p, 23% Nb 4d"], [16.0, 58.5, 4, "72% O 2p"], [17.1, 53.1, 4, "68% O 2p"], [30.1, 75.1, 8, "73% O 2s"], [41.7, 45.3, 2, "95% Nb 4p", "DFT's"], [42.6, 45.1, 4, "95% Nb 4p", "DFT's"], [67.4, 31.1, 2, "97% Nb 4s", "DFT's"], [522.6, 793.8, 8, "100% O 1s", "DFT's"]], "BEB_cross_section_Å²": {"8 eV": 0.125, "10 eV": 0.344, "12 eV": 0.633, "15 eV": 2.1, "20 eV": 4.84, "30 eV": 8.7, "50 eV": 12.3, "70 eV": 13.5, "100 eV": 13.6, "200 eV": 11.4, "500 eV": 7.05, "1000 eV": 4.36}, "its_peak": {"eV": 87, "Å²": 13.7}, "BEB_rate_coefficient_for_Maxwellian_electrons_m³_per_s": {"kT = 2 eV": 5.2e-16, "kT = 3 eV": 3.2e-15, "kT = 5 eV": 1.8e-14, "kT = 10 eV": 9.1e-14}, "agreement": "Its first level, at 6.86 eV, is 2% below ωB97M-V's vertical ionisation energy. Its peak is 21% above that on Hartree–Fock's levels, and its rate at kT = 3 eV is 54% above theirs."}, "in_ωB97M-V": {"dipole_moment_D": 0.04, "mean_polarisability_Å³": 8.93}, "atoms_in_ωB97X-D3(BJ)_Å": "Nb 0.000 0.000 0.000; O 0.502 0.500 -1.776; H 1.348 0.448 -2.223; O 0.642 1.482 1.025; H 0.275 2.358 1.150; O 0.641 -1.416 1.115; H 0.932 -2.301 0.892; O -1.790 -0.571 -0.358; H -2.574 -0.539 0.191", "run_times": ["ωB97X-D3(BJ) relaxations of a neutral species, with its vibrations, and its single points in four functionals and with spin–orbit coupling, and its ions at that structure, its Hartree–Fock orbitals and its dipole in small fields, in PySCF (9 atoms): 1,215 s on 4 vCPUs (AMD EPYC).", "ωB97X-D3(BJ) single points of a neutral and its cation, with the neutral's Hartree–Fock orbitals and G0W0 levels, in PySCF (9 atoms): 65 s on 4 vCPUs (AMD EPYC)."]}